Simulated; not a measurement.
{"formula": "CsLiPm2S4", "space_group": "Cmcm", "property": "relaxed structure and formation energy", "method": {"name": "r²SCAN+rVV10", "program": "our DFT code"}, "notes": ["A learned potential took the relaxation's first steps, and DFT finished it. No distortion of lower symmetry was looked for, except any that an order of spins or orbitals brings, so the crystal may be unstable against one.", "The hull is built from a list of measured and predicted phases of these elements, in the same method. Most of those were relaxed by a learned potential and then loosely by DFT, which in a few left the potential's cell as it was.", "The density takes Pm's mass number as 145.", "A label such as S1 counts that element's sites, in the structure's order.", "Our list of phases has no other structure of this formula, so none was compared.", "Pm is calculated as trivalent, with its 4f electrons held in the core, so their moment and levels are left out. Its PAW file is pslibrary's, regenerated with an added f projector that was set by agreement with VASP.", "Holding 4f in the core leaves false steps in formation energy from one lanthanide to the next. The energy above the hull mostly cancels these steps. A frozen 4f shell overstates the lanthanides' contraction. In our r²SCAN tests against measured cells, insulators' volumes were typically 2% too large with Pr or Nd and 1 to 2% too small with Dy to Tm, against 0.5% too large with Y, La or Lu.", "Promethium has no stable isotope, so this crystal is radioactive.", "The gap in r²SCAN+rVV10 is usually too narrow, but the 4f levels that are left out, above all Pr's and Tb's, can really lie inside a wide gap, and make the real one narrower still."], "values": {"formation_energy_eV_per_atom": -2.125, "energy_above_hull_meV_per_atom": 0, "band_gap_eV": 2.11, "gap_is_direct": false, "least_direct_gap_eV": 2.16, "density_g_per_cm3": 4.44, "volume_Å3_per_atom": 26.06, "magnetic_order_without_4f_moments": "none", "dimensions_of_bonding": 3, "is_polar": false, "nearest_neighbours_Å": {"Li–S": 2.39, "Pm–S": 2.79, "Cs–S": 3.42}, "neighbours": {"Cs": "8 S (2 at 3.42, 4 at 3.51 and 2 at 3.86 Å) and 2 Li at 3.75 Å [1 more S at 4.31 Å]", "Li": "4 S at 2.39 Å [LiS₄ tetrahedron, angles 104 to 120°]", "Pm": "6 S (2 at 2.79, 2 at 2.80 and 2 at 2.93 Å) [PmS₆ octahedron, angles 82 to 98°]", "S1": "4 Pm at 2.93 Å and 2 Cs at 3.86 Å", "S2": "2 Li at 2.39 Å (120° apart), 2 Pm at 2.80 Å and 2 Cs at 3.42 Å", "S3": "1 Li at 2.39 Å, 3 Pm (2 at 2.79 and 1 at 2.80 Å) and 2 Cs at 3.51 Å"}, "shortest_distances_of_other_pairs_Å": {"Li–Pm": 3.47}, "lowest_mixture_of_other_formulas": [{"formula": "CsPmS2", "space_group": "P6_3/mmc", "share_of_atoms": 0.5, "formation_energy_eV_per_atom": -2.147, "structure_is_by_analogy": true}, {"formula": "Pm2S3", "space_group": "Pnma", "share_of_atoms": 0.312, "formation_energy_eV_per_atom": -2.428, "structure_is_by_analogy": true}, {"formula": "Li2S", "space_group": "Fm-3m", "share_of_atoms": 0.188, "formation_energy_eV_per_atom": -1.511, "structure_is_from": "the Materials Project"}], "energy_above_that_mixture_meV_per_atom": -9}, "structure": {"cell": {"a": 4.149, "b": 14.063, "c": 14.291}, "sites": [["Cs", "4c", 0, 0.1045, 0.25], ["Li", "4c", 0, 0.8268, 0.25], ["Pm", "8f", 0, 0.3659, 0.0593], ["S", "4a", 0, 0, 0], ["S", "4c", 0, 0.4112, 0.25], ["S", "8f", 0, 0.2583, 0.6054]], "relaxed_in": "r²SCAN+rVV10", "before_relaxation": {"source": "a calculated one from the Alexandria database", "space_group": "Cmcm", "cell": {"a": 4.183, "b": 14.194, "c": 14.386}, "sites": [["Cs", "4c", 0, 0.1042, 0.25], ["Li", "4c", 0, 0.8271, 0.25], ["Pm", "8f", 0, 0.3658, 0.0594], ["S", "4a", 0, 0, 0], ["S", "4c", 0, 0.4105, 0.25], ["S", "8f", 0, 0.2568, 0.6041]]}}, "notes_on_the_results": {"notes": ["Through its 4 S, Li shares edges with 4 Pm, and corners with 2 Li (Li–S–Li 120°) and 2 Pm. Through its 6 S, Pm shares edges with 2 Li and 5 Pm, and corners with 1 Li and 3 Pm (Pm–S–Pm 154 to 180°). That count leaves out Cs.", "The formation energy is relative to bcc Cs, bcc Li, double hcp Pm and orthorhombic S₈.", "No moments survive from a start with parallel spins.", "The band gap is indirect, from a point near k = (0, 1, 0.39) to the zone-boundary point k = (0, 1, 0). At their nearest, the two edges' k-points lie 0.17 Å⁻¹ apart. The least direct gap lies at a point near k = (0, 1, 0.22). Here k is in the reciprocal axes of the conventional cell."], "on_the_method": {"known_error": "On compounds with a large volume per atom in our tests, it missed measured formation enthalpies by 0.06 eV per atom and volumes by 1.7% on average. Its competing phases and elements may have used any of our builds. Put on one zero, their energies agreed within 0.13 meV per atom in nine of ten, but about one magnetic run in fifty ended in another state."}}, "run_times": {"relaxation_and_ground_state": ["The learned potential PET-OMat, first guess at the structure, which DFT may not use (16 atoms): 7 s on 4 vCPUs (AMD EPYC).", "Our DFT code, r²SCAN+rVV10 single point (16 atoms, 24 k-points, spin-polarised): 20 s on 4 vCPUs (Intel Xeon).", "Our DFT code, r²SCAN+rVV10 single point (16 atoms, 96 k-points): 9 s on 16 vCPUs (Intel Xeon).", "Our DFT code, r²SCAN+rVV10 relaxation (16 atoms, 24 k-points, 5 steps): 20 s on 16 vCPUs (Intel Xeon).", "Our DFT code, r²SCAN+rVV10 single point with band energies, 2 runs (16 atoms, 24 k-points): 11 s (bands at 26 k-points) and 17 s (bands at 60 k-points) on 16 vCPUs (Intel Xeon).", "Our DFT code, r²SCAN+rVV10 single point with band energies (16 atoms, 24 k-points, bands at 9 k-points): 25 s on 4 vCPUs (Intel Xeon).", "Together these used 19 vCPU-minutes."]}}